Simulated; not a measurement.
{"formula": "LiGaS2", "space_group": "Pna2_1", "property": "the gap in a hybrid whose share of exact exchange follows the crystal's screening", "method": {"name": "a dielectric-dependent hybrid, starting from the crystal as relaxed in r²SCAN", "program": "dft", "run_in": "DD-r²SCANH with spin–orbit coupling", "in_general": "DD-r²SCANH is r²SCAN with a share 1/ε∞ of exact exchange at every range. Elements beyond Ni bring spin–orbit coupling, except beside some lanthanides. Zero-point motion, narrowing wide gaps by up to 1 eV, is omitted. Allowing for both, over 39 solids (Riemelmoser et al., 2026, Nat. Commun. 17, 8323) its mean error was 0.1 eV for gaps under 4.5 eV and 0.4 above. HSE06 rivals it only below 2 eV. The DFT code gives the permittivity and the levels, and our own scripts find the band edges among them.", "caveats": ["This hybrid has no fitted number, but its authors chose r²SCAN as its base by agreement with measured band gaps, and this crystal may have been among those compared."]}, "notes": ["The DFT code calculated the crystal as relaxed in r²SCAN, with no atom moved, in the dielectric-dependent hybrid DD-r²SCANH, which here is r²SCAN with 22.0% exact exchange at every range."], "values": {"band_gap_by_DD-r²SCANH_in_eV": 5.05, "excess_of_the_least_direct_gap_over_the_band_gap_by_DD-r²SCANH_in_eV": 0, "electronic_permittivity_by_r²SCAN": 4.54}, "structure": {"cell": {"a": 6.532, "b": 7.87, "c": 6.244}, "sites": [["Li", "4a", 0.0854, 0.1224, 0], ["Ga", "4a", 0.0734, 0.626, 0.0037], ["S", "4a", 0.0663, 0.6163, 0.3699], ["S", "4a", 0.0944, 0.1363, 0.3892]], "relaxed_in": "r²SCAN", "starting_structure": "a measured one from the Crystallography Open Database"}, "notes_on_the_results": {"notes": ["That share is the inverse of the electronic permittivity, which by perturbation theory in r²SCAN is 4.54, the mean of the principal values 4.43, 4.60 and 4.60.", "Band gap in DD-r²SCANH, with spin–orbit coupling: 5.05 eV, direct, at Γ. Without the coupling the band gap is 5.07 eV."]}, "run_times": {"this_calculation": ["r²SCAN DFPT permittivity and Born charges with their ground state (16 atoms, 36 k-points, further k-points of its own for the field's response): 17 s on 16 vCPUs (AMD EPYC).", "r²SCAN-based global hybrid single point with band energies (16 atoms, 3×3×3 k-mesh, bands at 7 k-points): 2.6 min on 16 vCPUs (Intel Xeon).", "r²SCAN+SOC single point with band energies (16 atoms, 24 k-points, with a search for the band edges over many further k-points): 16 s on 16 vCPUs (AMD EPYC).", "r²SCAN-based global hybrid+SOC single point (16 atoms, 3×3×3 k-mesh): 7.6 min on 16 vCPUs (Intel Xeon).", "Together these used 2.9 vCPU-hours."]}}